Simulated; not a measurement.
{"formula": "PtAs2", "space_group": "Pa-3", "property": "an insulator's gap by self-consistent GW, the same whatever the starting functional", "method": {"name": "QSGW, starting from the crystal as relaxed in r²SCAN", "program": "VASP 6.6.1; our DFT code", "as_run": ["QSGW, by VASP on top of our DFT code's G₀W₀, on the structure that r²SCAN relaxed in our DFT code, without spin–orbit coupling or phonons. Starting from HSE06, the levels and orbitals are iterated in both G and the screening."], "by_quantity": ["band gap, least direct gap: QSGW"], "in_general": "Quasiparticle self-consistent GW iterates the levels and orbitals until they reproduce themselves, so it doesn't depend on the starting functional. Its screening lacks the attraction between electrons and holes and is too weak, so its gaps were 0.55 eV wider than measured ones on average over 154 crystals (Großmann and colleagues, 2025). Spin–orbit coupling and phonons, which both narrow gaps, are left out. Our DFT code calculates the first step and VASP the further cycles. Our own scripts extrapolate the first step in plane waves and k-points, add the cycles' change, corrected for their coarse mesh, and interpolate onto denser bands."}, "notes": ["QSGW, by VASP on top of our DFT code's G₀W₀, on the structure that r²SCAN relaxed in our DFT code, without spin–orbit coupling or phonons. Starting from HSE06, the levels and orbitals are iterated in both G and the screening.", "Spin–orbit coupling on Pt can narrow the gap by tenths of an eV or more where its p or d states form a band edge, above all a degenerate one."], "structure": {"cell": {"a": 6.009}, "sites": [["Pt", "4a", 0, 0, 0], ["As", "8c", 0.384, 0.384, 0.384]], "relaxed_in": "r²SCAN", "starting_structure": "a measured one from the Crystallography Open Database"}, "values": {"band_gap_by_QSGW_in_eV": 0.49, "least_direct_gap_by_QSGW_in_eV": 1.3}, "notes_on_the_results": {"notes": ["Band gap by QSGW: 0.49 eV, indirect, from a point near k = (0.37, 0.37, 0) to R. The least direct gap is 1.30 eV, at R. Here k is in the reciprocal axes of the conventional cell.", "Between the two edge states HSE06 gives a gap of 0.61 eV, one step of GW from it gives 0.68 and QSGW gives 0.49.", "Convergence: the first step is our DFT code's, extrapolated in its k-mesh and basis, with a remainder that is fitted to higher cutoffs in small cells. What the cycles add to it is VASP's, on 8 k-points with the screening cut off at 100 eV. A cutoff of 140 eV with more empty bands iterated, on a coarser mesh, changes that by −0.01 eV, which is included. The numerical error is about ±0.17 eV, its largest part from the first step's extrapolations."], "on_the_method": {"caveats": ["The numerical error is about ±0.17 eV, its largest part from the first step's extrapolations."], "uncertainty_of_the_calculation": {"band gap": "0.17 eV"}}}, "run_times": {"this_calculation": ["Our DFT code, G₀W₀@HSE06 quasiparticle energies with their ground state, 5 runs (12 atoms): from 1.7 min (2 k-points, 626 bands, 105 eV screening cutoff) to 16 min (54 k-points, 589 bands, 100 eV screening cutoff) on 16 vCPUs, summing to 47 min.", "Our DFT code, G₀W₀@HSE06 quasiparticle energies with their ground state (12 atoms, 2 k-points, 589 bands, 100 eV screening cutoff): 3.7 min on 4 vCPUs (AMD EPYC).", "Our DFT code, r²SCAN single point with band energies (12 atoms, 5×5×5 k-mesh, bands at 8 k-points): 7 s on 4 vCPUs (AMD EPYC)."]}}